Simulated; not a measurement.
{"layers_of": "CH", "formula": "CH", "series": "Only the coverage changes.", "face": "θ-CuAl₂(001)", "about": "Part of a network of reactions for the thermal atomic layer deposition of CuAl2 on itself. The slab was cut from the crystal at rev-vdW-DF2's lattice (a = 6.044, c = 4.870 Å), and is 7.1 Å thick, with its lowest 55% of atoms held and Al outermost. In rev-vdW-DF2 it had the lowest surface energy of 29 endings of 9 low-index faces that aren't polar, each in its smallest cell, at chemical potentials midway between those of the film's equilibria with its two neighbouring solids. In rev-vdW-DF2's tests of this slab with Cl, CO and an adatom, a finer k-mesh than the energies' moved an energy of adsorption by up to 0.07 eV (5.8%), a wider cell (where the site was the same) by 0.02 eV (1.8%), and more held layers by 0.10 eV (8.0%), where the percentages are of those energies' mean size. The film is taken to be this form of the crystal, though it may grow in another, or be amorphous.", "method": "Plane-wave PAW DFT in our DFT code. rev-vdW-DF2 made the structures and vibrations, from starts that learned potentials proposed, and r²SCAN+rVV10, optB88-vdW and RPBE are single points on those structures. optB88-vdW is close kin to rev-vdW-DF2, so their agreement shows little. RPBE has no dispersion, so it binds large fragments too weakly, to the slab and to each other. A star marks what is adsorbed. Energies are electronic, with no zero-point energy unless they say so. PET-MAD ran with D3 dispersion. The slab is Al64Cu24, with its lowest 48 atoms held, in a cell of 1.46 nm² by 22.5 Å, with a dipole correction. Its k-mesh is 3×3 for structures and 3×3 for energies, which are extrapolated from a Gaussian smearing of 0.2 eV. Each energy had a search for lower electronic states. rev-vdW-DF2's also tested for a magnet, and the other methods have spin only where it found one. Each layer is the lowest that was found with every copy whole and touching the slab, and with no atom of the slab over about 1.8 Å from its site. It has to repeat with the cell, so an order that doesn't fit is missed. Copies may not come within bonding distance, of about 1.25 single bonds, except by metal, Si or B atoms, or as bare P. Nothing here tests a layer against breaking up, or against a compound of the film.", "known_errors": ["Against 9 binding energies of H, O and small molecules on Ru, Rh and Ir, derived from measurements, the mean absolute error was 0.33 eV (29% of the mean size) in rev-vdW-DF2, 0.49 (43%) in r²SCAN+rVV10, 0.33 (29%) in optB88-vdW and 0.29 (25%) in RPBE. In rev-vdW-DF2, all of them were too strong. RPBE's error is mostly that of NH₃ and two alkanes, which it binds too weakly or not at all. In rev-vdW-DF2, 7 differences between them of over 0.2 eV (0.61 on average) were 25% off, and 100% had the right sign. So rev-vdW-DF2 missed our pass mark (0.2 eV and 25%, with differences under 50% off and 85% right in sign). Trends between faces are barely tested. No measured case had a halogen, a precursor or a large ligand, or was on Mo or a compound.", "Against the 7 densest layers seen in vacuum on Ru and Rh, the mean absolute error was 0.10 of a layer (17% of the mean size) in rev-vdW-DF2, 0.14 (23%) in r²SCAN+rVV10, 0.10 (17%) in optB88-vdW and 0.08 (14%) in RPBE. Ours end where one more molecule binds by under 30 kT, partly at assumed temperatures, and Cl's and Br's were 56% and 31% too dense in rev-vdW-DF2, though slow sticking may limit the measured ones. Against 2 measured falls of binding with coverage on Ru, the mean absolute error was 0.18 eV (41% of the mean size) in rev-vdW-DF2, 0.15 (34%) in r²SCAN+rVV10, 0.18 (40%) in optB88-vdW and 0.07 (16%) in RPBE. So rev-vdW-DF2 met our pass mark (20% in the layers, and 0.2 eV and 50% in the falls). No measured case was of a large ligand, or on Mo or a compound.", "For 42 random fragments and faces, a search twice as long from another seed differed by 0.010 eV a copy on average over 216 counts (4% of their mean change with coverage), and 0.24 at worst, where no atom of the slab had moved by over 0.8 Å. Where one had, it was 0.037 eV a copy on average over 69 counts (11% of their mean change with coverage), and 0.23 at worst.", "In 54 random cases with no spin in the narrower cells, VASP's r²SCAN+rVV10 gave the changes in a copy's mean energy with coverage within 0.011 eV of this program's on average (2.4% of their mean size), and 0.05 eV at worst."], "search": "At each count the learned potential PET-MAD began 64 to 96 relaxations, of ordered and random arrangements and of changes to the lowest. Another learned potential also ranked the lowest, with short anneals. DFT relaxed up to 4 of each count, and a lower one may exist.", "reaction": "CH4(g) → CH* + 1.5 H2(g)", "how_to_read": "A further copy's energy is the mean for those added since the row before. Structures have z from the clean slab's highest atom. Distances between copies leave out H. Only the last listed copy vibrates, with everything else still, and it needn't be a typical one.", "clean_face_in_rev-vdW-DF2": {"sides_Å": [[12.09, 0.0], [0.0, 12.09]], "repeats_of_its_smallest_cell": 4, "work_function_eV": 4.06, "highest_atoms_Å": "Al 0.95 2.08 -2.29; Al 0.95 8.12 -2.29; Al 6.99 2.08 -2.29; Al 6.99 8.12 -2.29; Al 2.08 5.10 -2.29; Al 2.08 11.14 -2.29; Al 8.12 5.10 -2.29; Al 8.12 11.14 -2.29; Al 3.97 0.94 -2.29; Al 3.97 6.99 -2.29; Al 10.01 0.95 -2.29; Al 10.01 6.99 -2.29; Al 5.10 3.97 -2.29; Al 5.10 10.01 -2.29; Al 11.14 3.97 -2.29; Al 11.14 10.01 -2.29; Cu 3.02 3.02 -0.98; Cu 3.02 9.07 -0.98; Cu 9.07 3.02 -0.98; Cu 9.07 9.07 -0.98; Cu 0.00 0.00 -0.98; Cu 0.00 6.04 -0.98; Cu 6.05 0.00 -0.98; Cu 6.04 6.05 -0.98; Al 3.95 5.12 0.00; Al 3.95 11.16 0.00; Al 9.99 5.12 0.00; Al 9.99 11.16 0.00; Al 5.12 2.09 0.00; Al 5.12 8.14 0.00; Al 11.16 2.09 0.00; Al 11.16 8.14 0.00; Al 0.93 3.95 0.00; Al 0.92 9.99 0.00; Al 6.97 3.95 0.00; Al 6.97 9.99 0.00; Al 2.10 0.93 0.00; Al 2.10 6.97 0.00; Al 8.14 0.93 0.00; Al 8.14 6.97 0.00"}, "layers": [{"copies": 1, "per_nm²": 0.7, "each_further_copy_eV": {"rev-vdW-DF2": 0.74, "r²SCAN+rVV10": 0.8, "optB88-vdW": 0.63, "RPBE": 0.98, "range": "0.35 eV, 44% of their mean size (0.17 eV without RPBE)", "signs": "agree"}, "in_rev-vdW-DF2": {"copies_by_their_bonds": {"C to 3 Al": 1}, "bonds_to_the_slab_Å": {"C–Al": "1.98 to 2.02"}, "mean_bader_charge_e": -2.06, "work_function_eV": 4.07, "largest_move_of_a_slab_atom_Å": 0.64, "the_last_copy's_wavenumbers_cm-1": "437 489 515 668 695 2999", "structure_Å": "C 8.61 5.59 1.27; H 8.76 5.74 2.35"}}, {"copies": 4, "per_nm²": 2.7, "mean_of_all_copies_eV": {"rev-vdW-DF2": 0.64, "r²SCAN+rVV10": 0.69, "optB88-vdW": 0.52, "RPBE": 0.94}, "in_rev-vdW-DF2": {"copies_by_their_bonds": {"C to 3 Al": 4}, "bonds_to_the_slab_Å": {"C–Al": "1.97 to 2.00"}, "to_the_nearest_other_copy_Å": "3.66", "mean_bader_charge_e": -2.1, "work_function_eV": 4.11, "largest_move_of_a_slab_atom_Å": 0.83, "the_last_copy's_wavenumbers_cm-1": "456 482 542 689 728 2962", "structure_Å": "C 6.53 8.81 1.30; H 6.26 8.82 2.37; C 6.53 2.76 1.30; H 6.26 2.77 2.37; C 8.58 5.79 1.30; H 8.86 5.79 2.37; C 8.58 11.83 1.30; H 8.86 11.84 2.37"}}, {"copies": 8, "per_nm²": 5.5, "mean_of_all_copies_eV": {"rev-vdW-DF2": 0.61, "r²SCAN+rVV10": 0.67, "optB88-vdW": 0.49, "RPBE": 0.93}, "in_rev-vdW-DF2": {"copies_by_their_bonds": {"C to 3 Al": 8}, "bonds_to_the_slab_Å": {"C–Al": "1.97 to 1.99"}, "to_the_nearest_other_copy_Å": "3.65", "mean_bader_charge_e": -2.11, "work_function_eV": 4.15, "largest_move_of_a_slab_atom_Å": 0.9, "the_last_copy's_wavenumbers_cm-1": "468 482 543 685 725 2961", "structure_Å": "C 0.49 8.89 1.29; H 0.20 8.89 2.36; C 6.53 8.89 1.29; H 6.24 8.89 2.36; C 0.49 2.85 1.29; H 0.20 2.84 2.36; C 6.53 2.85 1.29; H 6.24 2.84 2.36; C 2.54 5.87 1.29; H 2.82 5.86 2.36; C 8.58 5.87 1.29; H 8.87 5.87 2.36; C 2.54 11.91 1.29; H 2.82 11.91 2.36; C 8.58 11.91 1.29; H 8.87 11.91 2.36"}}, {"copies": 9, "per_nm²": 6.2, "mean_of_all_copies_eV": {"rev-vdW-DF2": 0.73, "r²SCAN+rVV10": 0.79, "optB88-vdW": 0.6, "RPBE": 1.07}, "in_rev-vdW-DF2": {"copies_by_their_bonds": {"C to 3 Al": 8, "C to 3 Al and 1 Cu": 1}, "bonds_to_the_slab_Å": {"C–Al": "1.94 to 2.12", "C–Cu": "1.99"}, "to_the_nearest_other_copy_Å": "3.23 to 3.63", "mean_bader_charge_e": -2.1, "work_function_eV": 4.07, "largest_move_of_a_slab_atom_Å": 1.25, "the_last_copy_is_bonded": "C to 3 Al and 1 Cu", "the_last_copy's_wavenumbers_cm-1": "414 473 572 623 754 2882", "structure_Å": "C 0.50 8.94 1.28; H 0.21 8.89 2.35; C 6.56 8.89 1.29; H 6.27 8.88 2.36; C 0.49 2.91 1.31; H 0.09 2.91 2.34; C 6.91 2.80 1.44; H 6.66 2.83 2.52; C 2.51 5.93 1.29; H 2.72 5.91 2.38; C 8.65 5.90 1.29; H 8.95 5.88 2.36; C 2.51 11.95 1.32; H 2.87 11.80 2.36; C 8.69 11.82 1.31; H 8.97 11.77 2.38; C 3.71 2.99 0.75; H 3.43 3.37 1.76"}}, {"copies": 10, "per_nm²": 6.8, "mean_of_all_copies_eV": {"rev-vdW-DF2": 0.8, "r²SCAN+rVV10": 0.87, "optB88-vdW": 0.67, "RPBE": 1.16}, "in_rev-vdW-DF2": {"copies_by_their_bonds": {"C to 3 Al": 8, "C to 3 Al and 1 Cu": 2}, "bonds_to_the_slab_Å": {"C–Al": "1.94 to 2.13", "C–Cu": "1.98 to 1.99"}, "to_the_nearest_other_copy_Å": "3.24 to 3.55", "mean_bader_charge_e": -2.1, "work_function_eV": 3.99, "largest_move_of_a_slab_atom_Å": 1.29, "the_last_copy_is_bonded": "C to 3 Al", "the_last_copy's_wavenumbers_cm-1": "460 518 560 683 719 2943", "structure_Å": "C -0.42 9.25 1.30; H -0.14 9.34 2.37; C 5.49 9.23 1.31; H 5.85 9.33 2.35; C 5.17 3.19 1.49; H 5.25 3.13 2.60; C 6.67 6.12 0.82; H 6.34 6.02 1.88; C 3.44 0.12 1.29; H 3.14 0.17 2.35; C 9.60 0.11 1.28; H 9.39 0.13 2.37; C 8.43 3.09 0.81; H 8.79 2.64 1.77; C 9.88 6.18 1.45; H 9.56 6.29 2.50; C 11.67 3.09 1.31; H 12.08 3.10 2.33; C 3.41 6.25 1.31; H 3.05 6.31 2.35"}}, {"copies": 12, "per_nm²": 8.2, "mean_of_all_copies_eV": {"rev-vdW-DF2": 0.93, "r²SCAN+rVV10": 1.0, "optB88-vdW": 0.8, "RPBE": 1.32}, "in_rev-vdW-DF2": {"copies_by_their_bonds": {"C to 3 Al": 8, "C to 3 Al and 1 Cu": 4}, "bonds_to_the_slab_Å": {"C–Al": "1.92 to 2.18", "C–Cu": "1.97 to 1.99"}, "to_the_nearest_other_copy_Å": "3.18 to 3.36", "mean_bader_charge_e": -2.09, "work_function_eV": 3.92, "largest_move_of_a_slab_atom_Å": 1.36, "the_last_copy_is_bonded": "C to 3 Al", "the_last_copy's_wavenumbers_cm-1": "459 522 567 680 722 2944", "structure_Å": "C -0.40 9.19 1.30; H -0.11 9.24 2.37; C 8.45 9.12 0.82; H 8.77 9.06 1.89; C 5.28 9.18 1.40; H 5.64 9.26 2.45; C 5.26 3.23 1.48; H 5.36 3.22 2.59; C 0.69 12.12 0.70; H 0.48 11.67 1.70; C 6.65 6.15 0.87; H 6.19 5.92 1.86; C 3.78 0.19 1.45; H 3.48 0.23 2.52; C 9.64 0.12 1.34; H 9.22 0.15 2.37; C 8.49 3.12 0.80; H 8.74 2.57 1.73; C 9.94 6.19 1.54; H 9.88 6.30 2.64; C 11.68 3.14 1.38; H 12.22 3.28 2.34; C 3.38 6.19 1.29; H 3.01 6.25 2.34"}}, {"copies": 13, "per_nm²": 8.9, "mean_of_all_copies_eV": {"rev-vdW-DF2": 1.0, "r²SCAN+rVV10": 1.06, "optB88-vdW": 0.87, "RPBE": 1.4}, "in_rev-vdW-DF2": {"copies_by_their_bonds": {"C to 3 Al": 8, "C to 3 Al and 1 Cu": 5}, "bonds_to_the_slab_Å": {"C–Al": "1.92 to 2.20", "C–Cu": "1.96 to 1.99"}, "to_the_nearest_other_copy_Å": "3.09 to 3.33", "mean_bader_charge_e": -2.09, "work_function_eV": 3.91, "largest_move_of_a_slab_atom_Å": 1.56, "the_last_copy_is_bonded": "C to 3 Al", "the_last_copy's_wavenumbers_cm-1": "446 551 583 664 742 2927", "structure_Å": "C 2.16 3.11 0.69; H 2.34 2.81 1.75; C -0.48 9.18 1.27; H -0.19 9.22 2.34; C 8.36 9.11 0.80; H 8.69 9.09 1.87; C 5.21 9.23 1.42; H 5.58 9.35 2.46; C 5.23 3.23 1.50; H 5.57 3.19 2.55; C 0.55 12.16 0.78; H 0.37 11.58 1.71; C 6.55 6.17 0.86; H 6.19 5.76 1.83; C 3.71 0.19 1.45; H 3.54 0.22 2.55; C 9.48 0.08 1.35; H 8.99 0.08 2.34; C 8.33 3.14 0.73; H 8.42 2.54 1.66; C 9.82 6.23 1.61; H 9.82 6.45 2.70; C 11.31 3.12 1.65; H 11.99 3.26 2.53; C 3.33 6.25 1.37; H 2.85 6.45 2.35"}}, {"copies": 14, "per_nm²": 9.6, "mean_of_all_copies_eV": {"rev-vdW-DF2": 1.04, "r²SCAN+rVV10": 1.11, "optB88-vdW": 0.91, "RPBE": 1.45}, "in_rev-vdW-DF2": {"copies_by_their_bonds": {"C to 3 Al": 8, "C to 3 Al and 1 Cu": 6}, "bonds_to_the_slab_Å": {"C–Al": "1.92 to 2.20", "C–Cu": "1.95 to 1.98"}, "to_the_nearest_other_copy_Å": "3.06 to 3.32", "mean_bader_charge_e": -2.09, "work_function_eV": 3.88, "largest_move_of_a_slab_atom_Å": 1.57, "the_last_copy_is_bonded": "C to 3 Al", "the_last_copy's_wavenumbers_cm-1": "440 549 583 667 739 2920", "structure_Å": "C 2.29 3.16 0.68; H 2.36 2.73 1.71; C -0.32 9.20 1.29; H 0.02 9.24 2.35; C 8.50 9.22 0.86; H 8.84 8.97 1.90; C 5.28 9.27 1.44; H 5.49 9.35 2.53; C 5.33 3.29 1.61; H 5.73 3.45 2.64; C 0.73 12.22 0.69; H 0.63 11.64 1.63; C 6.65 6.22 0.83; H 6.31 5.86 1.83; C 3.72 0.21 1.55; H 3.24 0.20 2.55; C 9.85 0.13 1.59; H 9.27 0.13 2.54; C 6.79 12.29 0.79; H 6.66 11.84 1.80; C 8.46 3.23 0.82; H 8.39 2.63 1.76; C 9.91 6.30 1.60; H 9.85 6.55 2.68; C 11.49 3.22 1.69; H 12.18 3.46 2.53; C 3.42 6.29 1.37; H 2.95 6.52 2.35"}}], "denser_layers": "With 15 copies PET-MAD's relaxations left no such layer: two copies came within bonding distance (22 starts); one of the slab's atoms left its site (10 starts). DFT didn't try that count. So the last row is where the search ended, and a real layer may saturate before or after it.", "doubts": ["Some of these results are doubtful; see the notes after them."], "notes_on_the_results": {"doubts": ["With 4, 8, 9, 10, 12, 13, 14 in the cell, atoms of the slab move by up to 1.6 Å, which the listed structures don't show. So those energies include a lifting of atoms or a rebuilding of the face, which wasn't searched for itself. They can lie several eV a cell above the lowest, so no further copy's energy is listed between such a row and the next."]}, "run_times": ["a search for a fragment's layers with the learned potential PET-MAD (120 atoms): 1,553 s on 16 vCPUs (AMD EPYC).", "anneals by molecular dynamics, and relaxations with a learned potential, and not DFT, 8 runs (90 to 116 atoms): 100 to 183 s each on one shared H100.", "relaxations with a learned potential, and not DFT, 8 runs (90 to 116 atoms): 1 s each on one shared H100.", "rev-vdW-DF2 relaxation of a slab in our DFT code, 32 runs (88 to 116 atoms): 45 to 105 s each on 16 vCPUs (AMD EPYC).", "rev-vdW-DF2 single point on a slab in our DFT code, with a search for lower electronic states, 10 runs (88 to 116 atoms): 23 to 280 s each on 16 vCPUs (AMD EPYC).", "r²SCAN+rVV10 single point on a slab in our DFT code, with a search for lower electronic states, 9 runs (88 to 116 atoms): 96 to 174 s each on 16 vCPUs (AMD EPYC).", "optB88-vdW single point on a slab in our DFT code, with a search for lower electronic states, 9 runs (88 to 116 atoms): 29 to 59 s each on 16 vCPUs (AMD EPYC).", "RPBE single point on a slab in our DFT code, with a search for lower electronic states, 9 runs (88 to 116 atoms): 25 to 39 s each on 16 vCPUs (AMD EPYC).", "rev-vdW-DF2 force constants of an adsorbate by finite differences in our DFT code, 8 runs (90 to 116 atoms): 207 to 363 s each on 16 vCPUs (AMD EPYC)."]}